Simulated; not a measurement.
{"formula": "AmI3", "space_group": "R-3", "property": "band gap", "method": {"name": "HSE06, without phonons or spin–orbit coupling", "program": "our DFT code", "known_error": "We have no test on such magnets, and in our tests on four magnetic dioxides of actinides HSE06 missed the measured gap by 0.3 eV on average."}, "notes": ["With americium this gap may depend on the code: in our one test, of its diiodide, VASP's was 0.4 eV narrower than our DFT code's.", "HSE06 with spin–orbit coupling isn't set up here for magnets.", "Spin–orbit coupling, which is left out, splits a partly filled f shell, and may change this gap markedly.", "The remaining notes are on the crystal's structure and ground state.", "Nearly all the compounds of Am from which the hull is built are copies of like elements' compounds, so a missing competing phase is likelier than usual.", "A partly filled 5f shell has several states in r²SCAN, and a calculation can end in one that is up to 0.1 eV per atom above the lowest, with another gap and another ranking of the magnetic orders. In our tests against measurement, r²SCAN bound trivalent americium too weakly, by about 0.8 eV for each Am atom, and tetravalent by 0.4. So it can make americium divalent where it really isn't.", "The ground state's moments on americium are the spins alone, without the orbital moments that spin–orbit coupling brings. In trivalent americium, the usual kind, the orbital moment cancels the spin, so americium may really have no moment.", "r²SCAN+rVV10 can give a metal moments that are too large, or that the real one lacks, and can choose the wrong order."], "caution": "Some of these results are doubtful; see the notes after them.", "structure": {"cell": {"a": 7.569, "c": 21.19}, "sites": [["Am", "6c", 0, 0, 0.166], ["I", "18f", 0.0017, 0.3467, 0.413]], "relaxed_in": "r²SCAN+rVV10", "starting_structure": "a guess, made by putting other elements into another crystal's structure, with its cell estimated from like compounds, by learned potentials and a fit to DFT's volumes"}, "values": {"band_gap_eV": 1.11, "gap_type": "direct", "valence_top_at": "Γ", "conduction_bottom_at": "Γ", "least_direct_gap_eV": 1.11, "band_gap_with_spin_orbit_eV": null}, "ground_state": {"method": "r²SCAN+rVV10", "program": "our DFT code", "energy_above_hull_meV_per_atom": 25, "band_gap_eV": 0.0, "band_gap_with_spin_orbit_eV": 0.0, "magnetic_order": "ferromagnetic"}, "notes_on_the_results": {"notes": ["Both edges belong to the majority spin.", "HSE06's state is the lower of two that were found with the d or f orbitals filled differently, by 100 meV per atom.", "The structure was relaxed as a metal's, since r²SCAN+rVV10 leaves it no gap.", "The remaining notes are on the crystal's structure and ground state.", "The crystal lies 25 meV per atom above another structure of this formula, one built by analogy with a form of PuI₃, in space group Cmcm.", "r²SCAN puts the filled 5f levels of americium too high and the empty ones too low, which can close a gap, and then makes its magnetic order unreliable. Such salts are usually insulators, so the real crystal may well have a gap.", "Spin–orbit coupling takes the ground state's density of states at the Fermi level from 0.61 to 1.22 per eV per atom. So large a change may come from a sharp peak, and is then unreliable."]}, "run_times": {"this_property": ["Our DFT code, HSE06 single point with band energies (8 atoms, 50 k-points, bands at 5 k-points, spin-polarised): 5.4 min on 16 vCPUs (Intel Xeon).", "Our DFT code, HSE06 single point with band energies (8 atoms, 50 k-points, bands at 5 k-points, spin-polarised): 13 min on 32 vCPUs (Intel Xeon).", "Our DFT code, PBEsol+U single point, 2 runs (8 atoms, 2×2×2 k-mesh, spin-polarised): 16 to 18 s each on 4 vCPUs (Intel Xeon).", "Our DFT code, PBEsol+U search for the lowest filling of the orbitals (8 atoms, 2×2×2 k-mesh, spin-polarised, light settings): 9.1 min on 4 vCPUs (Intel Xeon).", "Together these used 9.2 vCPU-hours."]}}